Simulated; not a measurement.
{"formula": "MgTaPt6", "space_group": "P4/mmm", "property": "orbital make-up of the electronic states", "method": {"name": "r²SCAN, with Löwdin's projections of the states", "program": "our DFT code", "known_error": "In our tests on 61 crystals, our DFT code and VASP agreed within 0.05 eV on a centre and 1 point on a share nine times in ten, but another choice of orbitals often changes a share by 10 to 60% of itself, and typically moves a centre by 0.1 eV, or by 0.3 for an early metal's d and 0.7 for a metal's p."}, "notes": ["Our DFT code projects the states on free atoms' orbitals, made orthogonal by Löwdin's method, and our own script averages over energy, so counts and shares are approximate.", "A shell's centre is the mean energy of the middle 80% of its filled states, over all its element's atoms, and its marks are the means around their 10% and 90% points. Its count includes its share of the bonds, so a formally empty shell has one too.", "Energies are from the Fermi level, and states are counted down to −12 eV, or −17 for Ta 5d. A shell may have gaps between its marks, so its centre is a mean and needn't be a level. Weight in a distant band can pull a mark far out, and the centre too.", "Densities of states are of both spins, and are converged to about 5%, except beside narrow peaks and in dips. Those at the Fermi level are averaged over about 0.1 eV, so beside a steep edge they take in its tail.", "The rest of the states lies in shells that aren't named, such as most elements' outer s, or in no orbital, as between the atoms. Most metals' empty p shells aren't projected on, so their neighbours' counts and shares take in part of that weight.", "These states are calculated without spin–orbit coupling, which would split Pt 5d and Ta 5d."], "structure": {"cell": {"a": 3.959, "c": 7.852}, "sites": [["Mg", "1a", 0, 0, 0], ["Ta", "1b", 0, 0, 0.5], ["Pt", "1c", 0.5, 0.5, 0], ["Pt", "1d", 0.5, 0.5, 0.5], ["Pt", "4i", 0, 0.5, 0.2551]], "relaxed_in": "r²SCAN", "starting_structure": "a calculated one from the Alexandria database"}, "values": {"filled_shells": {"Ta 5d": {"electrons_per_atom": 3.8, "centre_eV": -4.1, "lower_mark_eV": -6.8, "upper_mark_eV": -1.1}, "Pt 5d": {"electrons_per_atom": 9.0, "centre_eV": -3.66, "lower_mark_eV": -6.2, "upper_mark_eV": -1.2}}, "states_at_the_fermi_level_per_eV_per_atom": 0.48, "mean_states_per_eV_per_atom_in_ranges_from_the_fermi_level": {"−1.5 to 0 eV": 0.72, "−0.3 to 0 eV": 0.63, "0 to 0.3 eV": 0.33, "0 to 1.5 eV": 0.39}, "shares_at_the_fermi_level_percent": {"Pt 5d": 85, "Ta 5d": 5, "the rest": 10}, "states_at_the_fermi_level_per_eV_per_atom_of_its_element": {"Ta 5d": 0.19, "Pt 5d": 0.54}}, "ground_state": {"method": "r²SCAN", "program": "our DFT code", "energy_above_hull_meV_per_atom": 0, "magnetic_order": "none"}, "notes_on_the_results": {"notes": ["Within 1.5 eV of the Fermi level the density of states, per eV and atom and averaged over about 0.1 eV, is highest (0.99) at the upper end of that range. Within 1.5 eV of the Fermi level it is lowest (0.052) at +0.55 eV."]}, "run_times": {"this_property": ["Our DFT code, r²SCAN single point with density of states (8 atoms, 405 k-points, 2,601-point k-mesh for the density of states): 14 s on 16 vCPUs (AMD EPYC)."]}}